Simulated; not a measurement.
{"formula": "Tl3HCl4", "space_group": "Pmn2_1", "property": "orbital make-up of the electronic states", "method": {"name": "r²SCAN+rVV10, with Löwdin's projections of the states", "program": "our DFT code", "known_error": "In our tests on 61 crystals, our DFT code and VASP agreed within 0.05 eV on a centre and 1 point on a share nine times in ten, but another choice of orbitals often changes a share by 10 to 60% of itself, and typically moves a centre by 0.1 eV, or by 0.3 for an early metal's d and 0.7 for a metal's p."}, "notes": ["Our DFT code projects the states on free atoms' orbitals, made orthogonal by Löwdin's method, and our own script averages over energy, so counts and shares are approximate.", "A shell's centre is the mean energy of the middle 80% of its filled states, over all its element's atoms, and its marks are the means around their 10% and 90% points. Its count includes its share of the bonds, so a formally empty shell has one too.", "Energies are from the valence-band top, and states are counted down to −12 eV, or −17 for Tl 6s, Tl 6p and Cl 3p. A shell may have gaps between its marks, so its centre is a mean and needn't be a level. Weight in a distant band can pull a mark far out, and the centre too.", "The shares of the highest filled and the lowest empty state are means over any states that are degenerate with them. Those within 0.3 eV can differ, since a flatter band nearby can outweigh that state.", "The rest of the states lies in shells that aren't named, such as most elements' outer s, or in no orbital, as between the atoms.", "These states are calculated without spin–orbit coupling, which would split Tl 6p.", "The remaining notes are on the crystal's structure and ground state.", "Without spin–orbit coupling, the gap in r²SCAN+rVV10 of a halide of Tl or Pb is typically about 10% too narrow.", "With spin–orbit coupling a gap in r²SCAN+rVV10 is usually too narrow, so it needn't be nearer the real one than the gap without."], "caution": "The crystal's structure or ground state is in some doubt; see the notes after the results.", "structure": {"cell": {"a": 9.414, "b": 6.37, "c": 7.21}, "sites": [["Tl", "2a", 0, 0.048, 0], ["Tl", "4b", 0.2489, 0.3647, 0.4889], ["H", "2a", 0, 0.8513, 0.5128], ["Cl", "2a", 0, 0.3918, 0.7501], ["Cl", "2a", 0, 0.4108, 0.2355], ["Cl", "4b", 0.1652, 0.8547, 0.5139]], "relaxed_in": "r²SCAN+rVV10", "starting_structure": "a calculated one from the Alexandria database"}, "values": {"filled_shells": {"Tl 6s": {"electrons_per_atom": 1.9, "centre_eV": -3.37, "lower_mark_eV": -5.2, "upper_mark_eV": -0.5}, "Tl 6p": {"electrons_per_atom": 0.8, "centre_eV": null, "lower_mark_eV": null, "upper_mark_eV": -1.2}, "H 1s": {"electrons_per_atom": 0.5, "centre_eV": -6.03, "lower_mark_eV": -6.2, "upper_mark_eV": -4.8}, "Cl 3p": {"electrons_per_atom": 5.4, "centre_eV": -2.08, "lower_mark_eV": -4.7, "upper_mark_eV": -0.9}}, "shares_within_0.3_eV_of_the_valence_band_top_percent": {"Cl 3p": 58, "Tl 6s": 37, "Tl 6p": 3, "the rest": 1}, "shares_within_0.3_eV_of_the_conduction_band_bottom_percent": {"Tl 6p": 76, "Cl 3p": 5, "Tl 6s": 3, "H 1s": 3, "the rest": 13}, "shares_of_the_highest_filled_state_percent": {"Cl 3p": 57, "Tl 6s": 36, "Tl 6p": 7}, "shares_of_the_lowest_empty_state_percent": {"Tl 6p": 75, "Tl 6s": 5, "H 1s": 3, "Cl 3p": 2, "the rest": 15}}, "ground_state": {"method": "r²SCAN+rVV10", "program": "our DFT code", "energy_above_hull_meV_per_atom": 44, "magnetic_order": "none"}, "notes_on_the_results": {"notes": ["Part of Tl 6p lies far down, among the s bands, which pull its lower mark down to −14.4 eV, and can pull its centre too, which comes out at −4.45 eV, so neither is given as a value.", "The remaining notes are on the crystal's structure and ground state.", "The crystal's relaxation moved far from the starting structure."]}, "run_times": {"this_property": ["Our DFT code, r²SCAN+rVV10 single point with density of states (16 atoms, 48 k-points, 432-point k-mesh for the density of states): 77 s on 16 vCPUs (Intel Xeon)."]}}